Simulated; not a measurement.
{"formula": "CaFeAl9", "space_group": "P6_3/mmc", "property": "plasma frequency and Fermi velocity", "method": {"name": "r²SCAN", "program": "The DFT code and BoltzTraP2 26.3.1", "known_error": "In our tests on 28 metals, its plasma frequencies missed the measured ones by 13% in the median and were mostly too high, most of all in the magnets Fe and FeSn, at 1.7 and 2.6 times the measured."}, "notes": ["BoltzTraP2 interpolated the bands from 324 irreducible k-points. The sums over the Fermi surface are at 300 K, without spin–orbit coupling. The plasma frequency is Drude's, unscreened. All electrons are taken to have one mean free path λ, which isn't calculated. Correlations that make electrons heavier are left out.", "The remaining notes are on the crystal's structure and ground state.", "r²SCAN puts the magnetic metals Cr, Fe and Co too low in energy beside many of their compounds, so one that has been made can seem unstable, most of all where that element is among its competing phases."], "values": {"plasma_frequency_eV": 4.02, "rms_fermi_velocity_1e5_m_per_s": 6.09, "resistivity_times_mean_free_path_1e-16_ohm_m2": 19.9, "lowest_plasma_frequency_eV": 3.91, "highest_plasma_frequency_eV": 4.23, "resistivity_times_mean_free_path_along_best_axis_1e-16_ohm_m2": 18.1, "resistivity_times_mean_free_path_along_worst_axis_1e-16_ohm_m2": 20.9}, "structure": {"cell": {"a": 7.414, "c": 8.078}, "sites": [["Ca", "2b", 0, 0, 0.25], ["Fe", "2c", "1/3", "2/3", 0.25], ["Al", "6h", 0.5233, 0.0466, 0.25], ["Al", "12k", 0.2096, 0.4192, 0.0217]], "relaxed_in": "r²SCAN", "starting_structure": "a guess, made by putting other elements into another crystal's structure, and relaxing or resizing it with learned potentials"}, "ground_state": {"method": "r²SCAN", "program": "dft", "energy_above_hull_meV_per_atom": 15, "magnetic_order": "none"}, "notes_on_the_results": {"notes": ["The plasma frequency is 3.91 eV in the ab plane and 4.23 along c, with a root mean square of 4.02. On their own k-mesh, these sums have 0.29 states per eV and atom at the Fermi level.", "The resistivity times λ is 20.9 × 10⁻¹⁶ Ω m² in the ab plane and 18.1 along c, with a harmonic mean of 19.9."]}, "run_times": {"this_property": ["r²SCAN single point with band energies, 7 runs (22 atoms, 135 k-points): from 10 s (bands at 32 k-points) to 28 s (bands at 320 k-points) on 16 vCPUs (AMD EPYC), summing to 2.3 min.", "BoltzTraP2, band interpolation and Boltzmann transport, 4 runs (22 atoms): from 4 s (9 bands, 32 irreducible k-points) to 8 s (10 bands, 324 irreducible k-points) on 4 vCPUs (AMD EPYC), summing to 22 s.", "Together these used 39 vCPU-minutes."]}}